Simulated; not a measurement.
{"formula": "Y2NiIn8", "space_group": "P4/mmm", "property": "phonon-limited electrical resistivity", "method": {"name": "Harmonic phonons and their coupling to the electrons by linear response in r²SCAN, without spin–orbit coupling, and then the Boltzmann equation, whose result our own script scales to the converged plasma energy", "program": "dft", "known_error": "In our tests it gave 0.35 to 1.6 times the measured resistivities of 37 compounds, and typically 0.85 times."}, "notes": ["The mesh of phonons stands for a supercell 12 Å wide. The electrons' smearing of 0.4 eV, with which the phonons were calculated, can hide a weak charge-density wave. For the sums over the Fermi surface, the phonons and their coupling were interpolated onto a much denser mesh.", "The resistivity that is given without an axis is the inverse of the conductivity's mean over directions, the mean free path is a mean too, and the plasma energy a root mean square.", "In our tests on 20 superconductors, λ in r²SCAN was typically 1.5 times the value inferred from experiment."], "caution": "Some of these results are doubtful; see the notes after them.", "values": {"resistivity_300K_microohm_cm": 18, "resistivity_by_axis_300K_microohm_cm": {"a": 14, "c": 32}, "resistivity_rise_300K_percent_per_K": 0.35, "resistivity_77K_microohm_cm": 3.4, "resistivity_of_8nm_wire_along_best_of_three_axes_300K_microohm_cm": 28, "current_weighted_mean_free_path_300K_nm": 9.5, "drude_lifetime_300K_fs": 11, "electronic_thermal_conductivity_by_wiedemann_franz_300K_W_per_m_K": 41, "plasma_energy_eV": 4.9, "plasma_energy_by_axis_eV": {"a": 5.5, "c": 3.6}, "root_mean_square_fermi_speed_1e6_m_per_s": 0.73, "states_of_both_spins_at_fermi_level_per_eV_per_atom": 0.4, "electron_phonon_coupling_lambda": 0.37, "transport_electron_phonon_coupling": 0.38, "phonon_energy_below_which_half_of_the_transport_coupling_lies_meV": 12, "phonon_energy_below_which_half_of_the_resistivity_at_77K_lies_meV": 11}, "structure": {"cell": {"a": 4.591, "c": 12.023}, "sites": [["Y", "2g", 0, 0, 0.3084], ["Ni", "1a", 0, 0, 0], ["In", "2e", 0, 0.5, 0.5], ["In", "2h", 0.5, 0.5, 0.306], ["In", "4i", 0, 0.5, 0.1207]], "relaxed_in": "r²SCAN", "starting_structure": "a calculated one from the Open Quantum Materials Database"}, "ground_state": {"method": "r²SCAN", "program": "dft", "energy_above_hull_meV_per_atom": 0, "magnetic_order": "none"}, "notes_on_the_results": {"notes": ["In μΩ cm, the resistivity is 1207 times the transport coupling, λ_tr, over the square of the plasma energy in eV, times 0.98 for how fully 300 K excites the phonons, and times 0.96 for the rest: the current favours the states that scatter least, and the bands change within kT of the Fermi level. The rise with temperature and the value at 77 K are by Ziman's formula, which at 77 K lay 10 to 80% above the full Boltzmann equation in our tests.", "The wire is a square one along a, the best of three directions at right angles, whose walls scatter every electron diffusely. Wires in other directions may differ: in our two tests on cubic metals, they gave up to 7% more in NiAl, and about twice as much in ReO₃.", "The mean free path isn't scaled to the converged plasma energy, and its convergence with the mesh for the Fermi surface wasn't checked. With an eighth of the points on the mesh for the Fermi surface, the resistivity comes out within 1%, and the wire's differs by under 1%. The full mesh's density of states is within 3% of the converged one. The phonons' own mesh wasn't refined. The phonons were calculated directly at none of the wavevectors that would double the primitive cell, so an instability there could be missed."]}, "run_times": {"this_property": ["r²SCAN single point, 2 runs (11 atoms): 4 s (36 k-points) and 16 s (384 k-points) on 4 vCPUs.", "r²SCAN relaxation (11 atoms, 144 k-points, 2 steps): 10 s on 4 vCPUs (Intel Xeon 6975P-C).", "r²SCAN DFPT electron–phonon coupling with its ground state, Boltzmann resistivity and Eliashberg equations (11 atoms, 243 k-points, 9-point q-mesh, 4,608-point fine k- and q-mesh): 20 min on 60 vCPUs (Intel Xeon).", "Together these used 20 vCPU-hours."]}}